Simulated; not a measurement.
{"formula": "RhPd2Al4", "space_group": "Cmmm", "property": "relaxed structure and formation energy", "method": {"name": "r²SCAN", "program": "dft", "known_error": "On alloys and other crystals with few anions or none in our tests, it missed measured formation enthalpies by 0.05 eV per atom and volumes by 1.5% on average. Its competing phases and elements may have used any of our builds. Put on one zero, their energies agreed within 0.13 meV per atom in nine of ten, but about one magnetic run in fifty ended in another state."}, "notes": ["A learned potential took the relaxation's first steps, and DFT finished it. No distortion of lower symmetry was looked for, except any that an order of spins or orbitals brings, so the crystal may be unstable against one.", "The hull is built from a list of measured and predicted phases of these elements, in the same method. Most of those were relaxed by a learned potential and then loosely by DFT, which in a few left the potential's cell as it was.", "In our tests the cohesive energies of 22 transition metals missed by 0.4 eV per atom on average, and a compound carries its elements' errors in proportion.", "The states at the Fermi level are averaged over about 0.1 eV.", "A label such as Al1 counts that element's sites, in the structure's order.", "The formation energy is relative to fcc Rh, fcc Pd (ferromagnetic in r²SCAN, unlike the real metal; the moments lower that metal by about 10 meV per Pd atom) and fcc Al.", "Our list of phases has no other structure of this formula, so none was compared."], "values": {"formation_energy_eV_per_atom": -0.852, "energy_above_hull_meV_per_atom": 56, "cohesive_energy_eV_per_atom": 4.85, "band_gap_eV": 0.0, "states_at_fermi_level_per_eV_per_atom": 0.28, "unenhanced_sommerfeld_coefficient_mJ_per_K2_per_mol_of_atoms": 0.67, "density_g_per_cm3": 6.62, "volume_Å3_per_atom": 15.17, "magnetic_order": "none", "dimensions_of_bonding": 3, "is_polar": false, "nearest_neighbours_Å": {"Pd–Al": 2.58, "Rh–Al": 2.59}, "neighbours": {"Rh": "8 Al (4 at 2.59 and 4 at 2.65 Å) and 4 Pd at 2.92 Å [distorted cuboctahedron]", "Pd": "8 Al (4 at 2.58 and 4 at 2.59 Å), 2 Rh at 2.92 Å and 2 Pd at 3.00 Å [distorted anticuboctahedron]", "Al1": "4 Pd at 2.58 Å, 2 Rh at 2.59 Å and 6 Al (4 at 2.98 and 2 at 3.00 Å)", "Al2": "4 Pd at 2.59 Å, 2 Rh at 2.65 Å and 5 Al (1 at 2.79 and 4 at 2.98 Å)"}, "lowest_mixture_of_other_formulas": [{"formula": "Pd2Al3", "space_group": "P-3m1", "share_of_atoms": 0.714, "formation_energy_eV_per_atom": -0.804, "structure_is_from": "the Materials Project"}, {"formula": "RhAl", "space_group": "Pm-3m", "share_of_atoms": 0.286, "formation_energy_eV_per_atom": -1.167, "structure_is_from": "the Materials Project"}], "energy_above_that_mixture_meV_per_atom": 56}, "structure": {"cell": {"a": 6.003, "b": 8.42, "c": 4.203}, "sites": [["Rh", "2a", 0, 0, 0], ["Pd", "4j", 0, 0.2413, 0.5], ["Al", "4e", 0.25, 0.25, 0], ["Al", "4h", 0.2677, 0, 0.5]], "relaxed_in": "r²SCAN", "before_relaxation": {"source": "a calculated one from the Alexandria database", "space_group": "Cmmm", "cell": {"a": 6.067, "b": 8.448, "c": 4.236}, "sites": [["Rh", "2a", 0, 0, 0], ["Pd", "4j", 0, 0.242, 0.5], ["Al", "4e", 0.25, 0.25, 0], ["Al", "4h", 0.2681, 0, 0.5]]}}, "notes_on_the_results": {"notes": ["No lower state came from starting with parallel or opposed spins."]}, "run_times": {"relaxation_and_ground_state": ["The learned potential PET-MAD, first guess at the structure, which DFT may not use (7 atoms): 14 s on 4 vCPUs (AMD EPYC).", "r²SCAN single point, 10 runs: from 6 s (7 atoms, 288 k-points, light settings) to 16 s (14 atoms, 144 k-points, spin-polarised, light settings) on 4 vCPUs (AMD EPYC), summing to 92 s.", "r²SCAN single point, 2 runs (14 atoms, 180 k-points, spin-polarised, light settings): 9 to 12 s each on 16 vCPUs (AMD EPYC).", "r²SCAN relaxation (7 atoms, 360 k-points, 5 steps): 8 s on 16 vCPUs (AMD EPYC).", "r²SCAN single point with band energies (7 atoms, 420 k-points, bands at 346 k-points): 8 s on 16 vCPUs (AMD EPYC).", "Together these used 17 vCPU-minutes."]}}